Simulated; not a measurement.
{"formula": "Ca2Y2In3", "space_group": "R-3m", "property": "Bader charges", "method": {"name": "r²SCAN, with Bader's analysis of the density", "program": "our DFT code", "known_error": "In our tests on over 100 crystals, our DFT code's and VASP's mean charges of an element differed by 0.01 e in the median, and by about 0.3 e at most, in perchlorates, where our DFT code's match a calculation with all the electrons."}, "notes": ["Sites are numbered by element in the order of the structure's list, and are given only where an element's atoms differ by 0.05 e or more.", "A Bader charge is not an oxidation state: in a salt it's usually smaller, and in an alloy it also counts how the atoms share the space.", "Our own script averages the atoms' charges, and gives any maximum of the density on a bond between two like atoms of a non-metal or metalloid to those atoms.", "Electrons between the atoms, as in an electride, count as an atom's unless the density has a maximum there."], "structure": {"cell": {"a": 5.254, "c": 26.722}, "sites": [["Ca", "6c", 0, 0, 0.1286], ["Y", "6c", 0, 0, 0.3777], ["In", "3a", 0, 0, 0], ["In", "6c", 0, 0, 0.2516]], "relaxed_in": "r²SCAN", "starting_structure": "a calculated one from the Alexandria database"}, "values": {"mean_charges_e": {"Ca": 1.29, "Y": 1.44, "In": -1.82}, "charges_of_unlike_sites_e": {"In1": -1.15, "In2": -2.15}, "mean_basin_volumes_Å3": {"Ca": 17.8, "Y": 20.3, "In": 45.6}}, "ground_state": {"method": "r²SCAN", "program": "our DFT code", "energy_above_hull_meV_per_atom": 95, "magnetic_order": "none"}, "run_times": {"this_property": ["Our DFT code, r²SCAN single point with Bader charges (7 atoms, 500 k-points): 31 s on 4 vCPUs (Intel Xeon)."]}}